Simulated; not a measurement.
{"formula": "ZnAlON", "space_group": "Pca2_1", "property": "Raman spectrum", "method": {"name": "harmonic modes at Γ, from force constants, Born charges and Raman tensors by perturbation theory in r²SCAN, with Placzek's formula for a powder's areas at 532 nm and 300 K, off resonance", "program": "The DFT code, with our own scripts for the modes, their symmetries and their areas", "known_error": "In our tests on 40 insulators, half of 110 measured Raman lines were met within 1.4%, and nine in ten within 7%; the line of largest area was the one that is measured strongest in 8 of 10 crystals (whose spectra we took from memory), and no efficiency was set against a measured one."}, "notes": ["Strongest means of largest area. Widths aren't calculated, and a narrow line may stand taller.", "Only a few kinds of bond are examined in naming a mode's motion, so it may also stretch others.", "Stability away from Γ wasn't calculated.", "The remaining notes are on the crystal's structure and ground state.", "The gap in r²SCAN is typically 20 to 30% too narrow, by our tests."], "caution": "Some of these results are doubtful; see the notes after them.", "structure": {"cell": {"a": 5.477, "b": 6.311, "c": 5.097}, "sites": [["Zn", "4a", 0.0759, 0.1397, 0], ["Al", "4a", 0.0864, 0.6173, 0.0008], ["O", "4a", 0.0664, 0.1388, 0.4019], ["N", "4a", 0.0964, 0.6099, 0.3679]], "relaxed_in": "r²SCAN", "starting_structure": "a calculated one from the Open Quantum Materials Database"}, "values": {"lines_allowed_by_symmetry": 45, "strongest_line_cm-1": 667, "strongest_line_percent_of_area": 11, "strongest_line_efficiency_1e-9_per_cm_per_sr": 12, "total_efficiency_1e-9_per_cm_per_sr": 110, "lines": [{"frequency_cm-1": 126, "symmetry": "B1", "area_percent_of_strongest": 3, "kinetic_energy_and_motion": "Zn 75%"}, {"frequency_cm-1": 127, "symmetry": "A1", "area_percent_of_strongest": 40, "kinetic_energy_and_motion": "Zn 84%"}, {"frequency_cm-1": 133, "symmetry": "A2", "area_percent_of_strongest": 4, "kinetic_energy_and_motion": "Zn 85%"}, {"frequency_cm-1": 141, "symmetry": "B2", "area_percent_of_strongest": 2, "kinetic_energy_and_motion": "Zn 93%"}, {"frequency_cm-1": 154, "symmetry": "A2", "area_percent_of_strongest": 2, "kinetic_energy_and_motion": "Zn 87%"}, {"frequency_cm-1": 170, "symmetry": "A1", "area_percent_of_strongest": 10, "kinetic_energy_and_motion": "Zn 69%, Al 19%"}, {"frequency_cm-1": 170, "symmetry": "A2", "area_percent_of_strongest": 6, "kinetic_energy_and_motion": "Zn 85%"}, {"frequency_cm-1": 196, "symmetry": "B2", "area_percent_of_strongest": 1, "kinetic_energy_and_motion": "Zn 95%"}, {"frequency_cm-1": 197, "symmetry": "B1", "area_percent_of_strongest": "<1", "kinetic_energy_and_motion": "Zn 95%"}, {"frequency_cm-1": 198, "symmetry": "A1", "area_percent_of_strongest": 27, "kinetic_energy_and_motion": "Zn 60%, Al 24%"}, {"frequency_cm-1": 215, "symmetry": "B1", "area_percent_of_strongest": 5, "kinetic_energy_and_motion": "Al 41%, Zn 39%, N 19%"}, {"frequency_cm-1": 301, "symmetry": "B2", "area_percent_of_strongest": 10, "kinetic_energy_and_motion": "Al 35%, Zn 35%, O 16%"}, {"frequency_cm-1": 303, "symmetry": "A1", "area_percent_of_strongest": 47, "kinetic_energy_and_motion": "Al 53%, O 17%, N 16%"}, {"frequency_cm-1": 334, "symmetry": "A2", "area_percent_of_strongest": "<1", "kinetic_energy_and_motion": "Al 51%, O 26%, N 16%"}, {"frequency_cm-1": 345, "symmetry": "B2", "area_percent_of_strongest": 7, "kinetic_energy_and_motion": "Al 53%, O 22%, N 16%"}, {"frequency_cm-1": 351, "symmetry": "A2", "area_percent_of_strongest": 4, "kinetic_energy_and_motion": "Al 49%, O 26%, Zn 18%"}, {"frequency_cm-1": 356, "symmetry": "B1", "area_percent_of_strongest": "<1", "kinetic_energy_and_motion": "Al 50%, Zn 22%, O 21%"}, {"frequency_cm-1": 364, "symmetry": "A1", "area_percent_of_strongest": 19, "kinetic_energy_and_motion": "O 74%, Al 19%"}, {"frequency_cm-1": 390, "symmetry": "A1", "area_percent_of_strongest": 49, "kinetic_energy_and_motion": "Al 59%, O 31%"}, {"frequency_cm-1": 416, "symmetry": "B1", "area_percent_of_strongest": 2, "kinetic_energy_and_motion": "O 87%"}, {"frequency_cm-1": 424, "symmetry": "A2", "area_percent_of_strongest": "<1", "kinetic_energy_and_motion": "O 64%, Al 31%"}, {"frequency_cm-1": 425, "symmetry": "B2", "area_percent_of_strongest": 1, "kinetic_energy_and_motion": "O 70%, Al 26%"}, {"frequency_cm-1": 436, "symmetry": "A2", "area_percent_of_strongest": 22, "kinetic_energy_and_motion": "Al 42%, O 27%, N 17%"}, {"frequency_cm-1": 452, "symmetry": "A1", "area_percent_of_strongest": 79, "kinetic_energy_and_motion": "O 80%"}, {"frequency_cm-1": 455, "symmetry": "B1", "area_percent_of_strongest": 16, "kinetic_energy_and_motion": "O 85%"}, {"frequency_cm-1": 456, "symmetry": "B2", "area_percent_of_strongest": 14, "kinetic_energy_and_motion": "O 48%, Al 39%"}, {"frequency_cm-1": 484, "symmetry": "A2", "area_percent_of_strongest": "<1", "kinetic_energy_and_motion": "O 66%, Al 30%"}, {"frequency_cm-1": 498, "symmetry": "B2", "area_percent_of_strongest": 5, "kinetic_energy_and_motion": "O 55%, Al 37%"}, {"frequency_cm-1": 522, "symmetry": "B1", "area_percent_of_strongest": 1, "kinetic_energy_and_motion": "Al 77%"}, {"frequency_cm-1": 588, "symmetry": "A1", "area_percent_of_strongest": 77, "kinetic_energy_and_motion": "N 76%"}, {"frequency_cm-1": 600, "symmetry": "B1", "area_percent_of_strongest": 18, "kinetic_energy_and_motion": "Al 39%, N 31%, O 29%; stretches Al–O"}, {"frequency_cm-1": 601, "symmetry": "A2", "area_percent_of_strongest": 86, "kinetic_energy_and_motion": "Al 35%, N 35%, O 29%; stretches Al–O"}, {"frequency_cm-1": 614, "symmetry": "B2", "area_percent_of_strongest": 4, "kinetic_energy_and_motion": "O 51%, Al 39%; stretches Al–O"}, {"frequency_cm-1": 625, "symmetry": "A2", "area_percent_of_strongest": 10, "kinetic_energy_and_motion": "N 47%, O 44%"}, {"frequency_cm-1": 633, "symmetry": "B1", "area_percent_of_strongest": 1, "kinetic_energy_and_motion": "N 45%, O 43%"}, {"frequency_cm-1": 660, "symmetry": "B2", "area_percent_of_strongest": 7, "kinetic_energy_and_motion": "N 81%"}, {"frequency_cm-1": 667, "symmetry": "A1", "area_percent_of_strongest": 100, "kinetic_energy_and_motion": "O 50%, Al 28%, N 22%; stretches Al–O"}, {"frequency_cm-1": 699, "symmetry": "A1", "area_percent_of_strongest": 99, "kinetic_energy_and_motion": "N 66%, Al 27%; stretches Al–N"}, {"frequency_cm-1": 711, "symmetry": "B1", "area_percent_of_strongest": 47, "kinetic_energy_and_motion": "N 71%, Al 28%; stretches Al–N"}, {"frequency_cm-1": 718, "symmetry": "A2", "area_percent_of_strongest": 21, "kinetic_energy_and_motion": "N 79%, Al 20%; stretches Al–N"}, {"frequency_cm-1": 725, "symmetry": "B2", "area_percent_of_strongest": 19, "kinetic_energy_and_motion": "N 71%, Al 22%; stretches Al–N"}, {"frequency_cm-1": 726, "symmetry": "A1", "area_percent_of_strongest": 37, "kinetic_energy_and_motion": "N 75%, Al 20%; stretches Al–N"}, {"frequency_cm-1": 744, "symmetry": "A2", "area_percent_of_strongest": "<1", "kinetic_energy_and_motion": "N 82%, Al 16%; stretches Al–N"}, {"frequency_cm-1": 747, "symmetry": "B1", "area_percent_of_strongest": 4, "kinetic_energy_and_motion": "N 93%; stretches Al–N"}, {"frequency_cm-1": 763, "symmetry": "B2", "area_percent_of_strongest": 12, "kinetic_energy_and_motion": "N 83%; stretches Al–N"}], "optical_modes_by_where_symmetry_allows_them": {"Raman": "12A2", "Raman and infrared": "11A1 + 11B1 + 11B2"}, "mean_electronic_permittivity": 4.11}, "ground_state": {"method": "r²SCAN", "program": "dft", "energy_above_hull_meV_per_atom": 9, "magnetic_order": "none"}, "notes_on_the_results": {"notes": ["The line at 699 cm⁻¹ is 99% as strong as the strongest, so a small error could make them change places.", "In the vibration at 667 cm⁻¹, with the largest move of an atom taken as 0.1 Å, the first-order changes of length include +0.15 Å for Al–O (1.82 Å long), −0.08 to +0.06 Å for Al–N (1.87 to 1.88 Å long), −0.05 Å for Zn–N (1.96 Å long) and −0.06 to −0.02 Å for Zn–O (1.99 to 2.05 Å long, and changing most at 1.99).", "With a least direct gap of only 2.74 eV in r²SCAN, the Raman strengths are rough, and in our test a gap of 1.2 eV gave ZnO the wrong strongest line. They grow fast as a gap narrows, so any error in the gap shows in them, and a laser of 2.33 eV that is near the real gap, or above it, gives other strengths, by resonance.", "Polar modes are given at their transverse frequencies, with only the Raman area that is scattered within about 15 cm⁻¹ of those. Their longitudinal and oblique waves scatter at other frequencies, up to 847 cm⁻¹, and are left out of the lines, the total and the shares.", "The remaining notes are on the crystal's structure and ground state.", "The crystal lies 9 meV per atom above another structure of this formula, one from OQMD in space group Pmc2_1."]}, "run_times": {"this_property": ["r²SCAN DFPT Γ-point phonons, permittivity and Born charges with their ground state (16 atoms, 96 k-points, further k-points of its own for the field's response): 36 s on 16 vCPUs (AMD EPYC).", "r²SCAN DFPT Raman tensors and χ⁽²⁾ with their ground state (16 atoms, 100 k-points, further k-points of its own for the field's response): 54 s on 16 vCPUs (AMD EPYC).", "Together these used 24 vCPU-minutes."]}}